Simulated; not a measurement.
{"formula": "MnScCl5", "space_group": "C2/c", "property": "Bader charges", "method": {"name": "r²SCAN+U+rVV10 (U = 1.7 eV on Mn), with Bader's analysis of the density", "program": "our DFT code", "known_error": "In our tests on over 100 crystals, our DFT code's and VASP's mean charges of an element differed by 0.01 e in the median, and by about 0.3 e at most, in perchlorates, where our DFT code's match a calculation with all the electrons."}, "notes": ["A Bader charge is not an oxidation state: in a salt it's usually smaller, and in an alloy it also counts how the atoms share the space.", "Our own script averages the atoms' charges, and gives any maximum of the density on a bond between two like atoms of a non-metal or metalloid to those atoms.", "The remaining notes are on the crystal's structure and ground state.", "In our tests on five chlorides and bromides, the gap in r²SCAN with a U was up to 1.5 eV too narrow.", "r²SCAN+U+rVV10 can choose the wrong magnetic order, or give one to a crystal that really has none."], "structure": {"cell": {"a": 9.715, "b": 8.889, "c": 9.856, "beta": 119.89}, "sites": [["Mn", "4e", 0, 0.1428, 0.25], ["Sc", "4c", 0.25, 0.25, 0], ["Cl", "4e", 0, 0.694, 0.25], ["Cl", "8f", 0.1132, 0.3152, 0.1474], ["Cl", "8f", 0.1821, -0.021, 0.986]], "relaxed_in": "r²SCAN+U+rVV10 (U = 1.7 eV on Mn)", "starting_structure": "a calculated one from the Alexandria database"}, "values": {"mean_charges_e": {"Mn": 1.44, "Sc": 2.03, "Cl": -0.69}, "mean_basin_volumes_Å3": {"Mn": 14.2, "Sc": 9.6, "Cl": 31.9}}, "ground_state": {"method": "r²SCAN+U+rVV10", "program": "our DFT code", "energy_above_hull_meV_per_atom": 92, "magnetic_order": "antiferromagnetic"}, "run_times": {"this_property": ["Our DFT code, r²SCAN+U+rVV10 single point with Bader charges (14 atoms, 128 k-points, spin-polarised): 67 s on 16 vCPUs (Intel Xeon)."]}}